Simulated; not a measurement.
{"formula": "C28H28N2Ni2O14", "space_group": "P-1", "property": "magnetic ground state among collinear orders", "method": {"name": "r²SCAN+rVV10", "program": "dft", "known_error": "On insulators without a U in our tests, it told rightly whether a magnet has a net moment or is an antiferromagnet in 124 of 135, missed measured ordered moments by 0.4 μB on average, and gave an order to 9 of 22 that really have none. Its competing phases and elements may have used any of our builds. Put on one zero, their energies agreed within 0.13 meV per atom in nine of ten, but about one magnetic run in fifty ended in another state."}, "notes": ["The formula unit of a net moment is NiC₁₄O₇NH₁₄.", "The moments are spins alone, and a site's is that within a sphere whose radius is about 0.4 of its atom's shortest bond.", "A label such as O2 counts that element's sites, in the structure's order.", "Without a U, the gap in r²SCAN+rVV10 of a compound with moments on an open d shell can be several times too narrow."], "caution": "Some of these results are doubtful; see the notes after them.", "structure": {"cell": {"a": 6.534, "b": 9.679, "c": 11.561, "alpha": 96.58, "beta": 109.01, "gamma": 100.47}, "sites": [["N", "2i", 0.0521, 0.3436, 0.1648], ["H", "2i", 0.0887, 0.8186, 0.4707], ["H", "2i", 0.1631, 0.1693, 0.6452], ["H", "2i", 0.1065, 0.0223, 0.4001], ["H", "2i", 0.2555, 0.5107, 1.0028], ["H", "2i", 0.2761, 0.5011, 0.4461], ["H", "2i", 0.317, 0.3933, 0.9158], ["H", "2i", 0.3029, 0.7862, 0.6592], ["H", "2i", 0.2741, 0.7227, 0.8506], ["H", "2i", 0.3123, 0.0222, 0.7752], ["H", "2i", 0.3226, 0.9674, -0.0393], ["H", "2i", 0.3527, 0.1587, 0.0528], ["H", "2i", 0.3775, 0.3911, 0.172], ["H", "2i", 0.4672, 0.5856, 0.4082], ["H", "2i", 0.3966, 0.2314, 0.4272], ["Ni", "2i", 0.0576, 0.547, 0.227], ["C", "2i", 0.0117, 0.0712, 0.0352], ["C", "2i", 0.0371, 0.2316, 0.6202], ["C", "2i", 0.1387, 0.7563, 0.8715], ["C", "2i", 0.1501, 0.3787, 0.6095], ["C", "2i", 0.1642, 0.8919, 0.9343], ["C", "2i", 0.2096, 0.1763, 0.0744], ["C", "2i", 0.2243, 0.3086, 0.1398], ["C", "2i", 0.2325, 0.8783, 0.2991], ["C", "2i", 0.2354, 0.011, 0.3625], ["C", "2i", 0.4319, 0.88, 0.67], ["C", "2i", 0.4378, 0.0107, 0.7349], ["C", "2i", 0.396, 0.8657, 0.2461], ["C", "2i", 0.4096, 0.735, 0.1669], ["C", "2i", 0.4011, 0.1307, 0.378], ["O", "2i", 0.0682, 0.7612, 0.2883], ["O", "2i", 0.1395, 0.4902, 0.6717], ["O", "2i", 0.234, 0.4684, 0.9172], ["O", "2i", 0.2501, 0.3735, 0.5334], ["O", "2i", 0.3082, 0.5711, 0.3949], ["O", "2i", 0.2613, 0.6183, 0.1401], ["O", "2i", 0.4334, 0.2531, 0.8731]], "relaxed_in": "r²SCAN+rVV10", "starting_structure": "a measured one from the Crystallography Open Database"}, "values": {"magnetic_order": "antiferromagnetic", "kind_of_order_is_decided_in_this_method": false, "net_moment_μB_per_formula_unit": 0.0, "site_moments_μB": {"N": [0.05, -0.05], "Ni": [1.66, -1.66], "O2": [0.04, -0.04], "O6": [0.03, -0.03]}, "list_of_orders": [{"order": "the ground state's order (spins opposed in all of the Ni–Ni pairs at 5.00 Å, none at 6.53 Å, all at 6.74 Å and none at 9.68 Å)", "energy_meV_per_magnetic_atom": -0.4}, {"order": "spins opposed in all of the Ni–Ni pairs at 5.00 Å, none at 6.53 Å, none at 6.74 Å and none at 9.68 Å", "energy_meV_per_magnetic_atom": -0.4}, {"order": "spins opposed in none of the Ni–Ni pairs at 5.00 Å, all at 6.53 Å, none at 6.74 Å and all at 9.68 Å", "energy_meV_per_magnetic_atom": -0.3}, {"order": "spins opposed in none of the Ni–Ni pairs at 5.00 Å, all at 6.53 Å, all at 6.74 Å and all at 9.68 Å", "energy_meV_per_magnetic_atom": -0.3}, {"order": "parallel spins", "energy_meV_per_magnetic_atom": 0}]}, "ground_state": {"method": "r²SCAN+rVV10", "program": "dft", "energy_above_hull_meV_per_atom": 176}, "notes_on_the_results": {"notes": ["By their coarse meshes of k-points, the list's energies can be several meV off.", "The lowest orders that were compared lie within 1 meV per magnetic atom of each other, so in this method the crystal would order only below about 10 K, if at all, unless other pairs of spins couple more strongly.", "The crystal's relaxation moved far from the starting structure.", "The magnetic order is undecided, since the lowest states are too close to rank with confidence. One of them has a net moment of 2.0 μB per formula unit, and the values are for another. Spins are opposed in all of the Ni–Ni pairs at 5.00 Å and in none at 6.53 Å. The spins form alternating (001) layers, 4.9 to 5.9 Å apart.", "This is the lowest state found from 17 collinear starts. The list's distances and energies, per Ni, are from rougher runs with fewer k-points, on the structure relaxed from parallel spins. With the full k-points, and relaxed only where that promised a gain, this state lies 0.4 meV per Ni below parallel spins. Relaxing this order promised next to no gain, so its structure is the one to which the parallel start relaxed. The gap depends on the order: in r²SCAN+rVV10 and on the same k-points, another state, with a net moment of 2.0 μB per formula unit, has a gap that is 0.06 eV narrower. The list leaves out further states, from −0.2 up."]}}